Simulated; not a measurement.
{"formula": "Ca5Pt2", "space_group": "C2/c", "property": "barrier to an atom's migration", "of": {"atom": "Ca", "mechanism": "vacancy", "path": "the easiest that leads in all three directions"}, "method": {"name": "r²SCAN in a supercell, on paths from nudged elastic bands in the learned potential PET-MAD", "program": "The DFT code, with UPET 0.3.1 and ASE 3.30 for the paths", "known_error": "For vacancies in eight pure metals in our tests, plain r²SCAN missed measured barriers by 0.12 eV on average."}, "notes": ["The barrier is the least energy, above the lowest form of one isolated vacancy, at which the hops that were found join into one network in three directions. The energy to make the vacancy, its binding to other defects, and zero-point motion are left out.", "The supercell has 56 atoms and repeats every 10.1 Å, with the crystal's lattice held. The vacancy is neutral, since the crystal is a metal.", "The potential's own figures, the neighbours at the saddle and the size corrections come from structures that the learned potential PET-MAD relaxed and DFT didn't. The potential was trained on r²SCAN.", "Each energy has its own size correction, for the strain between the defect and its periodic copies, which the potential finds in a cell of 280 atoms.", "An element's sites are numbered in the order in which the structure lists them.", "The search follows a limited number of forms and hops, and can miss a lower path.", "Fixed settings of the search for hops, unless a run says otherwise: BFGS relaxes the defect's forms to 0.015 eV/Å or for 150 steps, whichever comes first. Each hop is first relaxed halfway along, in up to 5 of the roomiest ways past the atoms in between. Only hops that may bear on a barrier, and a few more, get a band, by one of those ways. Another way gets one only if its middle lies below that band's top, so a lower way can be missed. A band starts with 5 to 9 images between its ends, and has springs of 1 eV/Å² and the improved tangent. FIRE moves it to 0.3 eV/Å or for 25 steps, and then, with its top image climbing and looser limits for the others, to 0.04 eV/Å or for 80 steps. A band that passes a resting place is split there. A top image that hasn't settled is then moved on its own, by BFGS. A hop is given up if its ends relax to other places, if over 0.12 eV/Å is left on its top image, or if an atom jumps over 2.2 Å between images. In a larger cell BFGS relaxes each form and saddle to 0.01 eV/Å or for 110 steps, with a saddle kept from moving along its unstable mode, or along its band if none is found. It counts as lost there if its fastest atom's distance to one of its 4 nearest neighbours changes by over 0.3 Å. Any band still running 120 minutes into the search is stopped, and so is any relaxation at 180 minutes.", "Fixed settings of the denser bands in PET-MAD: up to 12 hops that still have no saddle, and may decide the easiest path or the barrier that was asked for, get such bands from two starts, and keep the lower. Those have 7 to 35 images between their ends, whatever number the run has set, and springs of 5 eV/Å². FIRE moves them whole for up to 250 steps, and only then do their top images climb, by BFGS. They are given up 220 minutes into the search, and in this potential the search's other two limits on time are 180 minutes longer than usual.", "Fixed settings of DFT's correction of a hop: it takes up to 10 quasi-Newton steps, which start from the potential's force constants and move no atom over 0.2 Å. They end once the next is predicted to change the energy by under 0.02 eV, or 0.06 after the last that is allowed, and that change is added. A saddle whose first forces reach 0.15 eV/Å (rms) is also tested by a step off it, if any step is left.", "The values leave out spin–orbit coupling."], "values": {"barrier_in_all_three_directions_eV": 0.6, "hops_calculated_in_DFT": [{"between": "Ca3 and Ca1", "length_Å": 3.47, "saddle_above_the_lowest_form_eV": 0.34}, {"between": "Ca2 and Ca2", "length_Å": 3.59, "direction": "along [102]", "saddle_above_the_lowest_form_eV": 0.47}, {"between": "Ca3 and Ca2", "length_Å": 3.69, "saddle_above_the_lowest_form_eV": 0.5}, {"between": "Ca3 and Ca3", "length_Å": 3.6, "saddle_above_the_lowest_form_eV": 0.54}, {"between": "Ca2 and Ca1", "length_Å": 3.58, "saddle_above_the_lowest_form_eV": 0.55}, {"between": "Ca2 and Ca2", "length_Å": 3.58, "saddle_above_the_lowest_form_eV": 0.6}, {"between": "Ca3 and Ca3", "length_Å": 3.71, "saddle_above_the_lowest_form_eV": 0.63}, {"between": "Ca2 and Ca1", "length_Å": 3.75, "saddle_above_the_lowest_form_eV": 0.64}, {"between": "Ca3 and Ca2", "length_Å": 3.83, "saddle_above_the_lowest_form_eV": 0.68}], "energy_above_the_lowest_form_eV": {"Ca3": 0.0, "Ca2": 0.06}, "neighbours_of_the_moving_atom": {"at_the_limiting_saddle": "2 Pt at 2.88 Å and 6 Ca at 3.59 to 4.10 Å", "nearest_other_atom_there": "Ca at 4.45 Å", "nearest_Pt_there_had_they_not_moved": "2.64 Å", "nearest_Pt_when_it_is_on_its_lattice_site": "2 at 2.87 to 2.91 Å"}, "size_correction_in_the_barrier_eV": 0.09, "by_the_learned_potential_alone": {"barrier_in_all_three_directions_eV": 0.66, "energies_along_the_limiting_hop_without_size_correction_eV": [0.03, 0.19, 0.45, 0.57, 0.45, 0.19, 0.04], "limiting_hop_bows_by_Å": 0.0}}, "structure": {"cell": {"a": 16.141, "b": 6.672, "c": 7.614, "beta": 97.49}, "sites": [["Ca", "4e", 0, 0.0713, 0.25], ["Ca", "8f", 0.0891, 0.3935, 0.9173], ["Ca", "8f", 0.2169, 0.078, 0.3223], ["Pt", "8f", 0.111, 0.2142, 0.5838]], "relaxed_in": "r²SCAN", "starting_structure": "a calculated one from the Materials Project"}, "ground_state": {"method": "r²SCAN", "program": "dft", "energy_above_hull_meV_per_atom": 0, "magnetic_order": "none"}, "notes_on_the_results": {"notes": ["As the potential relaxes it, without DFT, the vacancy is lowest at Ca3. It is 0.06 eV higher at Ca2 and 0.30 eV higher at Ca1.", "For the lowest vacancy, the limiting saddle, the other form and 6 of the other saddles, DFT's energy is that of a structure which the potential relaxed and DFT didn't, since DFT's forces on it were already small. Only hops between Ca's own sites were tried, though in an alloy a path through another element's may be lower.", "On the potential's vacancy and saddle, r²SCAN found forces of 0.03 eV/Å (rms), for which the change from relaxing, under 0.02 eV, was only estimated.", "Of 18 candidate hops, the potential has a finished band for 10. With no correction for the cell's size, it has the limiting hop's top at 0.57 eV. The lowest hop that this calculation left to the potential is one from Ca3 to Ca2, of 3.88 Å, with its top at 0.74 eV. Those with no finished band include one from Ca3 to Ca3, of 3.95 Å in the bc plane, whose roughly relaxed middle lies at 1.03 eV.", "The easiest path, which crosses the crystal along [101], takes 0.50 eV, by a calculation that rests partly on structures which only the potential relaxed.", "In the supercell the potential has 0.52 eV for the saddle that limits its own easiest path, and on the same structures, with no atom moved, a second potential, PET-OMat, has 0.56 eV."]}, "run_times": {"this_property": ["The learned potential PET-MAD, relaxations and nudged elastic bands for a vacancy's hops, then single points of the smaller cell in PET-OMat (55 atoms, at least 10 paths, minima and saddles relaxed again with 279 atoms): 4.6 min on 16 vCPUs (AMD EPYC).", "The learned potential PET-MAD, finite-difference Hessian to precondition DFT's steps, 11 runs (55 atoms): 26 to 52 s each on 4 vCPUs, summing to 7.0 min.", "r²SCAN single point, 13 runs (55 atoms, 36 k-points): 84 s to 2.2 min each on 16 vCPUs (AMD EPYC), summing to 25 min.", "Together these used 8.4 vCPU-hours."]}}